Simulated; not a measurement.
{"formula": "K3Te2S", "space_group": "P-62m", "property": "electric field gradients and quadrupole couplings", "method": {"name": "r²SCAN+rVV10", "program": "dft", "known_error": "In our tests on 74 crystals, 83 quadrupole couplings of various elements lay typically 10% from the measured ones, and within 25% four times in five, though small ones can be far off."}, "notes": ["The gradients are for atoms at rest. Vzz is the tensor's principal value of largest size. A coupling is the size of eQVzz/h, for the isotope's tabulated quadrupole moment Q (Stone, IAEA, INDC(NDS)-0833, 2021). A site's number counts its element's sites in the structure's order.", "Spin–orbit coupling is left out, which can move the gradients at and beside Te. In our tests it moved some heavy elements' by next to nothing, and Bi's in Bi₂Se₃ by over half.", "The remaining notes are on the crystal's structure and ground state.", "With spin–orbit coupling a gap in r²SCAN+rVV10 is usually too narrow, so it needn't be nearer the real one than the gap without."], "caution": "The crystal's structure or ground state is in some doubt; see the notes after the results.", "structure": {"cell": {"a": 9.054, "c": 6.362}, "sites": [["K", "3f", 0.2875, 0, 0], ["K", "3g", 0.671, 0, 0.5], ["Te", "4h", "1/3", "2/3", 0.2197], ["S", "2e", 0, 0, 0.3316]], "relaxed_in": "r²SCAN+rVV10", "starting_structure": "a calculated one, made by putting other elements into a structure from the Materials Project or the Crystallography Open Database and relaxing it with the learned potential PET-OMat"}, "values": {"sites": {"K1": {"Vzz_1e21_V_per_m2": -0.58, "asymmetry": 0.34, "Vzz_axis": "along c", "isotope": "39K", "quadrupole_coupling_size_MHz": 0.843, "highest_NQR_line_MHz": 0.429}, "K2": {"Vzz_1e21_V_per_m2": -0.56, "asymmetry": 0.59, "Vzz_axis": "at right angles to c", "isotope": "39K", "quadrupole_coupling_size_MHz": 0.814, "highest_NQR_line_MHz": 0.43}, "Te": {"Vzz_1e21_V_per_m2": 86.9, "asymmetry": 0.0}, "S": {"Vzz_1e21_V_per_m2": 28.8, "asymmetry": 0.0, "isotope": "33S", "quadrupole_coupling_size_MHz": 48.3, "highest_NQR_line_MHz": 24.2}}}, "ground_state": {"method": "r²SCAN+rVV10", "program": "dft", "energy_above_hull_meV_per_atom": 34, "magnetic_order": "none"}, "notes_on_the_results": {"notes": ["The remaining notes are on the crystal's structure and ground state.", "In r²SCAN+rVV10, a gap as narrow as this crystal's is often half the real one, or less."]}, "run_times": {"this_property": ["r²SCAN+rVV10 single point with electric field gradients (12 atoms, 96 k-points): 36 s on 4 vCPUs (Intel Xeon)."]}}